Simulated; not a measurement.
{"material": "NbH₂ on ZnO(0001)", "family": "contacts to zinc oxide and gallium oxide", "design": {"semiconductor": "ZnO", "face": "(0001)", "contact": "NbH2"}, "name": "NbH₂ on ZnO(0001)", "semiconductor": "ZnO", "semiconductor_face": "(0001)", "contact": "NbH2", "contact_structure": "relaxed from COD 9009022", "contact_space_group": "Fm-3m", "spin": "none, so any magnetic order is left out", "terminating_element": null, "segregated_element": null, "method": "Periodic cells of alternating semiconductor and contact, each with two interfaces and its own orientation of the contact, which takes the strain. The learned potential PET-MAD chose each cell's endings and arrangement. Our DFT code then relaxed all but the semiconductor's middle in r²SCAN (PAW, 480 eV). A barrier joins r²SCAN's Fermi level to the bulk's HSE06 band edges through the electrostatic potential in that middle, with spin–orbit coupling in the valence edge. It is the named face's, and the interface energy is the mean of that face's and the opposite one's. The interface energy is against the bulk semiconductor and the strained contact, whose strain energy is the learned potential's, at the chemical potentials given, which are in the middle of any range that is left free, and against the pure element for any added atoms. That with no reservoir has each cell at the potentials that favour it least, of those that the two crystals allow. A relaxation has settled once its forces are under 0.12 eV/Å and the next step promises under 0.03 eV, or once they are under 0.35 eV/Å and two steps have gained under 0.03 eV.", "check_against_measurements": {"summary": "This method failed its comparison with measurements on such contacts. Against published electron barriers of 28 contacts on ZnO and β-Ga₂O₃, it was 0.57 eV off (root mean square), and 0.28 eV too low on average. The difference between two contacts was 0.75 eV off, which is worse than the 0.25 eV of predicting none, as it makes barriers vary with the metal far more than measured ones do. Compounds and interface energies are unchecked. That comparison came before the search was made to favour stoichiometric faces, and a rerun of most of its cases was still worse than predicting none. The calculated gaps of ZnO and β-Ga₂O₃ are only 2.50 and 4.19 eV, against a measured 3.35 (as quoted in Allen's thesis, University of Canterbury, 2008) and 4.88 (as quoted by Mock et al., Physical Review B 96, 245205, 2017), so hole barriers are probably too low. So these values are this method's, and aren't known to be a real contact's.", "properties": {}}, "notes": ["on this polar face the barrier is rough, as the potential's slope in the semiconductor's middle is followed in a straight line to the face", "every interface is clean and at 0 K; the search lets the outer 3 to 4 Å of each crystal mix, which for a reactive metal can take up most or all of the contact, as that may be only 11 Å thick", "the search is short and can miss the lowest arrangement, and the barriers have no image lowering or band bending", "the k-mesh is shifted to leave out the zone's centre, so states at a band's very edge aren't sampled; a negative barrier means that the Fermi level lies in the band, and its size is rough", "VASP supplied the band edges' small steps from the k-mesh to the true extrema, and the spin–orbit shift", "in choosing the cells, any more or less O than a stoichiometric face has was priced at whichever end of the semiconductor's range of chemical potentials favours it least", "the search could add or remove outer atoms, so the element that meets the contact needn't be the one that usually ends this face"], "caution": "Some of these results are doubtful; see the notes after them.", "electron_barrier_eV": -0.51, "hole_barrier_eV": 3.01, "hse06_band_gap_eV": 2.5, "interface_energy_J_per_m2": -1.44, "interface_energy_with_no_reservoir_J_per_m2": 0.24, "values_are": "means over the cells", "cells_without_a_result": 0, "barrier_standard_error_eV": 0.27, "barrier_standard_error_is": "from the 0.27 eV by which such a contact's cells usually scatter", "chemical_potentials_against_the_elements_eV": {"Zn": -1.64, "O": -1.64, "Nb": -0.41, "H": -0.2}, "cells": [{"contact_face": "(111)", "contact_strains_percent": [0.7, 0.7], "area_angstrom2": 27.3, "formula": "H32Nb18O27Zn24", "electron_barrier_eV": -0.51, "hole_barrier_eV": 3.01, "interface_energy_J_per_m2": -1.44, "rough_electron_barrier_at_the_opposite_face_eV": 0.08, "k_mesh": [6, 6, 1], "largest_force_eV_per_angstrom": 0.057, "relaxation_settled": true, "thickest_mixed_layer_angstrom": 0.0, "contact_atoms": 50, "contact_atoms_over_3.6_angstrom_from_the_semiconductors": 33, "structure_from_the_learned_potential": {"lattice_angstrom": [[0.0, 5.61, 0.0], [-4.858, -2.805, 0.0], [-1.516, -2.748, 36.954]], "species": ["Nb", "Nb", "Nb", "H", "H", "H", "H", "H", "H", "Nb", "Nb", "Nb", "H", "H", "H", "O", "O", "O", "Zn", "Zn", "Zn", "O", "O", "O", "Zn", "Zn", "Zn", "O", "O", "O", "Zn", "Zn", "Zn", "O", "O", "O", "Zn", "Zn", "Zn", "O", "O", "O", "Zn", "Zn", "Zn", "O", "O", "O", "Zn", "Zn", "Zn", "O", "O", "O", "Zn", "Zn", "Zn", "O", "O", "O", "Zn", "Zn", "Zn", "O", "O", "O", "Nb", "Nb", "Nb", "H", "H", "H", "H", "H", "Nb", "Nb", "Nb", "H", "H", "H", "H", "H", "H", "Nb", "Nb", "Nb", "H", "H", "H", "H", "H", "H", "Nb", "Nb", "Nb", "H", "H", "H", "H", "H", "H"], "cartesian_positions_angstrom": [[-1.611, 4.675, -15.397], [-3.23, 1.87, -15.395], [-4.85, -0.935, -15.396], [-3.229, -0.001, -14.869], [-4.849, 2.804, -14.869], [-1.61, 2.804, -14.869], [-1.609, 4.678, -13.445], [-3.228, 1.873, -13.444], [-4.848, -0.932, -13.445], [-4.847, 2.808, -12.89], [-3.228, 0.003, -12.89], [-1.608, 2.808, -12.89], [-4.848, 0.938, -12.39], [-1.609, 0.938, -12.39], [-3.228, 3.742, -12.39], [-3.236, 0.0, -10.757], [-4.855, 2.805, -10.757], [-1.617, 2.805, -10.757], [-3.237, 1.869, -10.12], [-4.856, -0.936, -10.121], [-1.618, 4.674, -10.121], [0.002, 1.872, -8.163], [-3.237, 1.872, -8.163], [-1.618, 4.677, -8.163], [-3.238, 0.001, -7.504], [-1.618, 2.806, -7.504], [0.001, 5.611, -7.504], [-3.239, 0.002, -5.545], [0.0, 0.002, -5.546], [-1.619, 2.807, -5.545], [-0.0, 1.871, -4.894], [-1.62, 4.676, -4.894], [-3.239, 1.871, -4.894], [0.0, 1.87, -2.929], [-1.619, 4.675, -2.929], [-3.239, 1.87, -2.929], [-3.239, 0.0, -2.296], [0.0, 0.0, -2.296], [-1.619, 2.805, -2.296], [-3.239, 0.0, -0.316], [0.0, 0.0, -0.316], [-1.619, 2.805, -0.316], [0.0, 1.87, 0.316], [-1.619, 4.675, 0.316], [-3.239, 1.87, 0.316], [0.0, 1.87, 2.296], [-1.619, 4.675, 2.296], [-3.239, 1.87, 2.296], [-3.239, 0.0, 2.929], [0.0, 0.0, 2.929], [-1.619, 2.805, 2.929], [-3.238, -0.001, 4.93], [-0.0, -0.002, 4.93], [-1.62, 2.804, 4.931], [-0.0, 1.868, 5.508], [-1.62, 4.673, 5.509], [-3.24, 1.867, 5.508], [-3.239, 1.866, 7.524], [-1.62, -0.937, 7.525], [-4.857, -0.938, 7.519], [-4.859, 2.8, 8.078], [-1.622, 2.802, 8.074], [-3.238, -0.003, 8.083], [-1.603, 2.786, 10.106], [-3.252, -0.015, 10.116], [-4.855, 2.819, 10.11], [-3.384, -1.795, 11.216], [-1.464, 1.015, 11.219], [-0.009, 3.556, 11.218], [-1.615, -0.935, 11.876], [-3.233, 1.862, 11.877], [-3.164, 3.757, 13.122], [-4.794, 0.973, 13.124], [-1.57, 0.95, 13.126], [-4.79, -0.907, 13.715], [-1.555, 4.698, 13.809], [-3.175, 1.898, 13.81], [-3.178, 0.022, 14.415], [-4.791, -2.766, 14.412], [-1.539, 2.823, 14.413], [-3.147, 1.906, 15.775], [-4.765, -0.897, 15.729], [-1.528, 4.711, 15.773], [-4.766, 2.847, 16.366], [-1.523, 2.841, 16.366], [-3.149, 0.037, 16.371], [-1.526, 0.972, 16.992], [-3.14, 3.775, 16.991], [-4.763, 0.977, 16.991], [-4.752, 2.853, 18.328], [-1.511, 2.85, 18.328], [-3.134, 0.045, 18.332], [-1.516, 0.981, 18.941], [-3.129, 3.784, 18.938], [-4.752, 0.987, 18.938], [-3.131, 1.916, 19.588], [-4.749, -0.888, 19.587], [-1.512, 4.722, 19.588], [-1.508, 0.99, 20.91], [-3.127, 3.795, 20.908], [-4.746, 0.99, 20.908]]}, "structure_relaxed_in_r2scan": {"lattice_angstrom": [[0.0, 5.61, 0.0], [-4.858, -2.805, 0.0], [-1.532, -2.787, 37.147]], "species": ["Nb", "Nb", "Nb", "H", "H", "H", "H", "H", "H", "Nb", "Nb", "Nb", "H", "H", "H", "O", "O", "O", "Zn", "Zn", "Zn", "O", "O", "O", "Zn", "Zn", "Zn", "O", "O", "O", "Zn", "Zn", "Zn", "O", "O", "O", "Zn", "Zn", "Zn", "O", "O", "O", "Zn", "Zn", "Zn", "O", "O", "O", "Zn", "Zn", "Zn", "O", "O", "O", "Zn", "Zn", "Zn", "O", "O", "O", "Zn", "Zn", "Zn", "O", "O", "O", "Nb", "Nb", "Nb", "H", "H", "H", "H", "H", "Nb", "Nb", "Nb", "H", "H", "H", "H", "H", "H", "Nb", "Nb", "Nb", "H", "H", "H", "H", "H", "H", "Nb", "Nb", "Nb", "H", "H", "H", "H", "H", "H"], "cartesian_positions_angstrom": [[-1.612, 4.676, -15.515], [-3.232, 1.872, -15.518], [-4.851, -0.933, -15.515], [-3.233, 0.004, -14.903], [-4.851, 2.806, -14.902], [-1.615, 2.806, -14.904], [-1.614, 4.675, -13.533], [-3.233, 1.87, -13.534], [-4.853, -0.935, -13.533], [-4.854, 2.805, -12.912], [-3.233, -0.001, -12.914], [-1.613, 2.805, -12.914], [-4.85, 0.933, -12.399], [-1.612, 0.933, -12.399], [-3.231, 3.738, -12.399], [-3.232, -0.001, -10.752], [-4.852, 2.804, -10.752], [-1.613, 2.804, -10.752], [-3.233, 1.869, -10.125], [-4.852, -0.936, -10.125], [-1.614, 4.674, -10.125], [0.004, 1.869, -8.154], [-3.234, 1.869, -8.154], [-1.615, 4.674, -8.154], [-3.234, -0.001, -7.51], [-1.615, 2.804, -7.51], [0.004, 5.609, -7.51], [-3.237, -0.0, -5.54], [0.002, -0.0, -5.54], [-1.618, 2.805, -5.54], [0.002, 1.87, -4.904], [-1.618, 4.675, -4.904], [-3.237, 1.87, -4.904], [0.0, 1.87, -2.929], [-1.619, 4.675, -2.929], [-3.239, 1.87, -2.929], [-3.239, 0.0, -2.296], [0.0, 0.0, -2.296], [-1.619, 2.805, -2.296], [-3.239, 0.0, -0.316], [0.0, 0.0, -0.316], [-1.619, 2.805, -0.316], [0.0, 1.87, 0.316], [-1.619, 4.675, 0.316], [-3.239, 1.87, 0.316], [0.0, 1.87, 2.296], [-1.619, 4.675, 2.296], [-3.239, 1.87, 2.296], [-3.239, 0.0, 2.929], [0.0, 0.0, 2.929], [-1.619, 2.805, 2.929], [-3.238, 0.002, 4.916], [0.002, 0.004, 4.917], [-1.617, 2.807, 4.919], [0.003, 1.872, 5.522], [-1.618, 4.679, 5.515], [-3.238, 1.872, 5.516], [-3.236, 1.872, 7.514], [-1.615, -0.926, 7.513], [-4.85, -0.93, 7.521], [-4.853, 2.804, 8.104], [-1.62, 2.813, 8.087], [-3.229, 0.007, 8.11], [-1.606, 2.817, 10.084], [-3.233, 0.006, 10.114], [-4.844, 2.821, 10.106], [-3.448, -1.74, 11.25], [-1.368, 1.093, 11.242], [0.0, 3.465, 11.246], [-1.593, -0.916, 11.916], [-3.21, 1.88, 11.916], [-3.183, 3.772, 13.194], [-4.795, 0.95, 13.196], [-1.538, 0.974, 13.192], [-4.781, -0.904, 13.811], [-1.546, 4.709, 13.889], [-3.165, 1.899, 13.887], [-3.167, 0.03, 14.473], [-4.782, -2.77, 14.47], [-1.54, 2.834, 14.467], [-3.155, 1.9, 15.811], [-4.773, -0.904, 15.794], [-1.536, 4.706, 15.812], [-4.774, 2.832, 16.415], [-1.539, 2.835, 16.409], [-3.153, 0.03, 16.418], [-1.535, 0.964, 17.075], [-3.153, 3.768, 17.075], [-4.775, 0.965, 17.074], [-4.773, 2.827, 18.399], [-1.537, 2.832, 18.396], [-3.151, 0.026, 18.402], [-1.536, 0.959, 19.066], [-3.154, 3.763, 19.067], [-4.774, 0.96, 19.066], [-3.153, 1.893, 19.677], [-4.772, -0.911, 19.669], [-1.534, 4.699, 19.677], [-1.525, 0.954, 21.022], [-3.144, 3.759, 21.024], [-4.763, 0.955, 21.022]]}}], "notes_on_the_results": {"notes": ["in cell 1 the two interfaces together hold much more O than the semiconductor's formula gives, as the search could add and remove atoms; a real contact with less O to draw on could have another barrier", "at electron barriers under 0.37 eV the Fermi level is inside r²SCAN's own conduction band, whose electrons may hold the barrier up", "a negative interface energy may mean that the two crystals gain by reacting, or may come from where a free chemical potential was put in its range. The barrier is that of the arrangements found, and another search could give a different one", "the search could add or remove atoms at the chemical potentials given, as if from a reservoir, and the interface energy includes what that gained; had the two crystals been their only source, with pure elements left over, the same cells would give 0.24 J/m², or less if those elements reacted in turn"]}, "run_times": ["structure search with the learned potential PET-MAD, 2 runs (101 to 239 atoms): 439 to 1,071 s each on 16 vCPUs (AMD EPYC, Intel Xeon).", "r²SCAN relaxation in our DFT code (101 atoms): 282 s on 16 vCPUs (Intel Xeon).", "r²SCAN single point in our DFT code (101 atoms): 259 s on 16 vCPUs (Intel Xeon)."]}